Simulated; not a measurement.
{"formula": "Mn2O2(CN2)", "space_group": "C2/m", "property": "lattice thermal conductivity", "of": {"temperature_K": 300}, "method": {"name": "harmonic phonons by finite displacements in r²SCAN", "program": "Our DFT code for the forces and phonopy 4.13 for the interpolation, with our own scripts for the force constants and sums", "known_error": "In our tests of r²SCAN, 11 of 136 crystals with a measured structure had an imaginary mode, and in 7 crystals whose lowest mode was at 20i to 73i cm⁻¹, VASP's lay within 9 cm⁻¹ of it."}, "notes": ["The electrons are smeared by 0.15 eV, which weakens any anomaly that comes from the Fermi surface.", "The k-points can move a metal's low modes far: in our tests a denser mesh raised one by half in one metal, and made a large imaginary one real in another.", "Wavevectors q are in the reciprocal axes of the conventional cell.", "The remaining notes are on the crystal's structure and ground state.", "Without a U, r²SCAN can turn an insulating salt or complex with moments into a metal.", "r²SCAN can give a metal moments that are too large, or that the real one lacks, and can choose the wrong order."], "caution": "Some of these results are doubtful; see the notes after them.", "structure": {"cell": {"a": 17.215, "b": 3.072, "c": 5.714, "beta": 102.17}, "sites": [["Mn", "4i", 0.0735, 0, 0.2352], ["Mn", "4i", 0.3849, 0, 0.2304], ["C", "4i", 0.2645, 0, 0.7931], ["O", "4i", 0.0524, 0, 0.8552], ["O", "4i", 0.4266, 0, 0.5531], ["N", "4i", 0.1924, 0, 0.7199], ["N", "4i", 0.3365, 0, 0.8686]], "relaxed_in": "r²SCAN", "starting_structure": "a calculated one from the Alexandria database"}, "values": {"conductivity_W_per_m_K": null}, "ground_state": {"method": "r²SCAN", "program": "our DFT code", "energy_above_hull_meV_per_atom": 195, "magnetic_order": "ferromagnetic", "kind_of_order_is_decided_in_this_method": false}, "notes_on_the_results": {"notes": ["No conductivity was calculated, since the Boltzmann equation needs every phonon to be real.", "The imaginary modes weren't calculated again with more k-points, although too few can make one where the bands are steep.", "There are imaginary modes at 11 of the 14 wavevectors that were calculated. The lowest calculated mode is 190i cm⁻¹ at q = (1/2, 1/2, 0). It has 66% of its kinetic energy on O and 21% on N, and moves the atoms mostly along b. O moves furthest. So in r²SCAN the crystal would distort at 0 K, but that functional can invent such a mode in a magnetic metal. In our test it gave a stable ferromagnet (hcp Co) a mode of about 250i cm⁻¹ in two codes, where PBEsol has a real one at 266 cm⁻¹.", "The remaining notes are on the crystal's structure and ground state.", "The crystal's relaxation began in space group P3m1 with 7 atoms in the primitive cell, and didn't keep that symmetry.", "The magnetic order is undecided, since an order that lay near or below parallel spins in rougher runs has no final run on this structure."]}, "run_times": {"this_property": ["Our DFT code, r²SCAN single point, 247 runs (spin-polarised): from 20 s (14 atoms, 288 k-points) to 3.6 min (56 atoms, 72 k-points) on 16 vCPUs, summing to 6.2 h.", "phonopy, phonon spectrum and thermal properties from given force constants (14 atoms): 5 s on 4 vCPUs (Intel Xeon).", "phonopy, phonon density of states from given force constants (14 atoms): 2 s on 4 vCPUs (Intel Xeon).", "Together these used 99 vCPU-hours."]}}